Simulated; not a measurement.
{"series": "Ions by the loss of I from MHI3, in the gas", "what_changes": "the central atom, M", "about": "These values are gathered from the members' own records, and the series may have further members that aren't given here. A pair of members is compared in the methods that have both. The methods disagree on it if two put it in opposite orders, each by more than any stated margin, and it's otherwise too close to tell if one is within that margin. Signs are counted likewise. A percentage is null where the mean size is within the margin. Agreement between methods doesn't show that they're right.", "quantities": [{"quantity": "the threshold at 0 K of dissociative attachment, with the electron on what is lost, in eV", "methods_and_checks": ["A threshold is the least energy that an electron has to bring for the parts at rest, with no barrier or resonance calculated, and a negative one means that the step gives out energy. Single points in PySCF, in a triple-zeta basis with diffuse functions (quadruple zeta for CCSD(T)), on ωB97X-D3(BJ) structures, with a shared spin–orbit shift and, unless the value is vertical, zero-point energy. A member may never have been made. Each ion has the lowest form that any start reached. Other isomers weren't searched for, and may lie lower. Thresholds of attachment aren't checked against measurements."], "members": [{"member": "e⁻ + CHI3 → CHI2 + I⁻", "ωB97M-V": -1.08, "PBE0-D3(BJ)": -1.12, "r²SCAN-D4": -1.31, "B2GP-PLYP-D3(BJ)": -0.98, "CCSD(T)": -1.08}, {"member": "e⁻ + GeHI3 → GeHI2 + I⁻", "ωB97M-V": -0.49, "PBE0-D3(BJ)": -0.44, "r²SCAN-D4": -0.57, "B2GP-PLYP-D3(BJ)": -0.35, "CCSD(T)": -0.44}, {"member": "e⁻ + SnHI3 → SnHI2 + I⁻", "ωB97M-V": -0.52, "PBE0-D3(BJ)": -0.49, "r²SCAN-D4": -0.62, "B2GP-PLYP-D3(BJ)": -0.41, "CCSD(T)": -0.48}], "agreement": {"margin": 0.05, "all methods": {"on_each_member's_sign": {"agree": 3, "disagree": 0}, "on_each_pair's_order": {"agree": 2, "disagree": 0, "too_close_to_tell": 1}}, "PBE0-D3(BJ) against ωB97M-V": {"on_each_member's_sign": {"agree": 3, "disagree": 0}, "on_each_pair's_order": {"agree": 2, "disagree": 0, "too_close_to_tell": 1}, "mean_difference": 0.0133, "mean_absolute_difference_as_percent_of_the_mean_size": 5.7, "mean_absolute_difference_in_changes_between_members_as_percent_of_their_mean_size": 15.3}, "r²SCAN-D4 against ωB97M-V": {"on_each_member's_sign": {"agree": 3, "disagree": 0}, "on_each_pair's_order": {"agree": 2, "disagree": 0, "too_close_to_tell": 1}, "mean_difference": -0.137, "mean_absolute_difference_as_percent_of_the_mean_size": 19.6, "mean_absolute_difference_in_changes_between_members_as_percent_of_their_mean_size": 25.4}, "B2GP-PLYP-D3(BJ) against ωB97M-V": {"on_each_member's_sign": {"agree": 3, "disagree": 0}, "on_each_pair's_order": {"agree": 2, "disagree": 0, "too_close_to_tell": 1}, "mean_difference": 0.117, "mean_absolute_difference_as_percent_of_the_mean_size": 16.7, "mean_absolute_difference_in_changes_between_members_as_percent_of_their_mean_size": 6.8}, "CCSD(T) against ωB97M-V": {"on_each_member's_sign": {"agree": 3, "disagree": 0}, "on_each_pair's_order": {"agree": 2, "disagree": 0, "too_close_to_tell": 1}, "mean_difference": 0.03, "mean_absolute_difference_as_percent_of_the_mean_size": 4.3, "mean_absolute_difference_in_changes_between_members_as_percent_of_their_mean_size": 8.5}}}, {"quantity": "the threshold at 0 K of dissociative ionisation, in eV", "methods_and_checks": ["A threshold is the least energy that an electron has to bring for the parts at rest, with no barrier or resonance calculated, and a negative one means that the step gives out energy. Single points in PySCF, in a triple-zeta basis with diffuse functions (quadruple zeta for CCSD(T)), on ωB97X-D3(BJ) structures, with a shared spin–orbit shift and, unless the value is vertical, zero-point energy. A member may never have been made. Each ion has the lowest form that any start reached. Other isomers weren't searched for, and may lie lower. The check that follows covers only the members that are marked as within it. On 16 measured thresholds of dissociative ionisation (of halomethanes, three hydrides and three carbonyls), ωB97M-V is off by a mean of 0.25 eV (2.1%), which passes the limit of 3% that was set beforehand, as do its trends."], "members": [{"member": "e⁻ + CHI3 → CHI2⁺ + I + 2 e⁻", "note": "It's within the check.", "ωB97M-V": 9.66, "PBE0-D3(BJ)": 9.66, "r²SCAN-D4": 9.49, "B2GP-PLYP-D3(BJ)": 9.61, "CCSD(T)": 9.6}, {"member": "e⁻ + GeHI3 → GeHI2⁺ + I + 2 e⁻", "ωB97M-V": 10.06, "PBE0-D3(BJ)": 10.15, "r²SCAN-D4": 10.11, "B2GP-PLYP-D3(BJ)": 10.08, "CCSD(T)": 10.05}, {"member": "e⁻ + SnHI3 → SnHI2⁺ + I + 2 e⁻", "ωB97M-V": 10.03, "PBE0-D3(BJ)": 10.08, "r²SCAN-D4": 10.06, "B2GP-PLYP-D3(BJ)": 10.05, "CCSD(T)": 10.01}], "agreement": {"margin": 0.05, "all methods": {"on_each_member's_sign": {"agree": 3, "disagree": 0}, "on_each_pair's_order": {"agree": 2, "disagree": 0, "too_close_to_tell": 1}}, "PBE0-D3(BJ) against ωB97M-V": {"on_each_member's_sign": {"agree": 3, "disagree": 0}, "on_each_pair's_order": {"agree": 2, "disagree": 0, "too_close_to_tell": 1}, "mean_difference": 0.0467, "mean_absolute_difference_as_percent_of_the_mean_size": 0.5, "mean_absolute_difference_in_changes_between_members_as_percent_of_their_mean_size": 22.5}, "r²SCAN-D4 against ωB97M-V": {"on_each_member's_sign": {"agree": 3, "disagree": 0}, "on_each_pair's_order": {"agree": 2, "disagree": 0, "too_close_to_tell": 1}, "mean_difference": -0.03, "mean_absolute_difference_as_percent_of_the_mean_size": 0.8, "mean_absolute_difference_in_changes_between_members_as_percent_of_their_mean_size": 55.0}, "B2GP-PLYP-D3(BJ) against ωB97M-V": {"on_each_member's_sign": {"agree": 3, "disagree": 0}, "on_each_pair's_order": {"agree": 2, "disagree": 0, "too_close_to_tell": 1}, "mean_difference": -0.00333, "mean_absolute_difference_as_percent_of_the_mean_size": 0.3, "mean_absolute_difference_in_changes_between_members_as_percent_of_their_mean_size": 17.5}, "CCSD(T) against ωB97M-V": {"on_each_member's_sign": {"agree": 3, "disagree": 0}, "on_each_pair's_order": {"agree": 2, "disagree": 0, "too_close_to_tell": 1}, "mean_difference": -0.03, "mean_absolute_difference_as_percent_of_the_mean_size": 0.3, "mean_absolute_difference_in_changes_between_members_as_percent_of_their_mean_size": 12.5}}}, {"quantity": "the threshold at 0 K of dissociative attachment, with the electron on what remains, in eV", "methods_and_checks": ["A threshold is the least energy that an electron has to bring for the parts at rest, with no barrier or resonance calculated, and a negative one means that the step gives out energy. Single points in PySCF, in a triple-zeta basis with diffuse functions (quadruple zeta for CCSD(T)), on ωB97X-D3(BJ) structures, with a shared spin–orbit shift and, unless the value is vertical, zero-point energy. A member may never have been made. Each ion has the lowest form that any start reached. Other isomers weren't searched for, and may lie lower. Thresholds of attachment aren't checked against measurements."], "members": [{"member": "e⁻ + CHI3 → CHI2⁻ + I", "ωB97M-V": -0.05, "PBE0-D3(BJ)": 0.07, "r²SCAN-D4": -0.1, "B2GP-PLYP-D3(BJ)": 0.1, "CCSD(T)": -0.07}, {"member": "e⁻ + GeHI3 → GeHI2⁻ + I", "ωB97M-V": -0.84, "PBE0-D3(BJ)": -0.61, "r²SCAN-D4": -0.67, "B2GP-PLYP-D3(BJ)": -0.59, "CCSD(T)": -0.75}, {"member": "e⁻ + SnHI3 → SnHI2⁻ + I", "ωB97M-V": -0.95, "PBE0-D3(BJ)": -0.78, "r²SCAN-D4": -0.85, "B2GP-PLYP-D3(BJ)": -0.81, "CCSD(T)": -0.91}], "agreement": {"margin": 0.05, "all methods": {"on_each_member's_sign": {"agree": 2, "disagree": 1}, "on_each_pair's_order": {"agree": 3, "disagree": 0}}, "PBE0-D3(BJ) against ωB97M-V": {"on_each_member's_sign": {"agree": 2, "disagree": 0, "too_close_to_tell": 1}, "on_each_pair's_order": {"agree": 3, "disagree": 0}, "mean_difference": 0.173, "mean_absolute_difference_as_percent_of_the_mean_size": 28.3, "mean_absolute_difference_in_changes_between_members_as_percent_of_their_mean_size": 12.2}, "r²SCAN-D4 against ωB97M-V": {"on_each_member's_sign": {"agree": 2, "disagree": 0, "too_close_to_tell": 1}, "on_each_pair's_order": {"agree": 3, "disagree": 0}, "mean_difference": 0.0733, "mean_absolute_difference_as_percent_of_the_mean_size": 17.4, "mean_absolute_difference_in_changes_between_members_as_percent_of_their_mean_size": 24.4}, "B2GP-PLYP-D3(BJ) against ωB97M-V": {"on_each_member's_sign": {"agree": 2, "disagree": 0, "too_close_to_tell": 1}, "on_each_pair's_order": {"agree": 3, "disagree": 0}, "mean_difference": 0.18, "mean_absolute_difference_as_percent_of_the_mean_size": 29.3, "mean_absolute_difference_in_changes_between_members_as_percent_of_their_mean_size": 12.2}, "CCSD(T) against ωB97M-V": {"on_each_member's_sign": {"agree": 2, "disagree": 0, "too_close_to_tell": 1}, "on_each_pair's_order": {"agree": 3, "disagree": 0}, "mean_difference": 0.0367, "mean_absolute_difference_as_percent_of_the_mean_size": 8.2, "mean_absolute_difference_in_changes_between_members_as_percent_of_their_mean_size": 12.2}}}]}